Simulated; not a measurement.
{"formula": "Na3Ca3AlP4", "space_group": "P6_3mc", "property": "Raman spectrum", "method": {"name": "harmonic modes at Γ, from force constants, Born charges and Raman tensors by perturbation theory in r²SCAN, with Placzek's formula for a powder's areas at 532 nm and 300 K, off resonance", "program": "The DFT code, with our own scripts for the modes, their symmetries and their areas", "known_error": "In our tests on 40 insulators, half of 110 measured Raman lines were met within 1.4%, and nine in ten within 7%; the line of largest area was the one that is measured strongest in 8 of 10 crystals (whose spectra we took from memory), and no efficiency was set against a measured one."}, "notes": ["Strongest means of largest area. Widths aren't calculated, and a narrow line may stand taller.", "Only a few kinds of bond are examined in naming a mode's motion, so it may also stretch others.", "Stability away from Γ wasn't calculated.", "The remaining notes are on the crystal's structure and ground state.", "The gap in r²SCAN is typically 20 to 30% too narrow, by our tests."], "caution": "Some of these results are doubtful; see the notes after them.", "values": {"lines_allowed_by_symmetry": 28, "strongest_line_cm-1": 159, "strongest_line_percent_of_area": 51, "strongest_line_efficiency_1e-9_per_cm_per_sr": 960, "total_efficiency_1e-9_per_cm_per_sr": 1900, "lines": [{"frequency_cm-1": 91, "symmetry": "E2", "area_percent_of_strongest": 3, "kinetic_energy_and_motion": "Ca 50%, Na 27%, P 22%"}, {"frequency_cm-1": 93, "symmetry": "E1", "area_percent_of_strongest": "<1", "kinetic_energy_and_motion": "Na 83%"}, {"frequency_cm-1": 98, "symmetry": "E2", "area_percent_of_strongest": "<1", "kinetic_energy_and_motion": "Na 69%, Ca 23%"}, {"frequency_cm-1": 116, "symmetry": "E2", "area_percent_of_strongest": 6, "kinetic_energy_and_motion": "Ca 48%, Na 45%"}, {"frequency_cm-1": 120, "symmetry": "E1", "area_percent_of_strongest": "<1", "kinetic_energy_and_motion": "Na 62%, Ca 19%, P 17%"}, {"frequency_cm-1": 127, "symmetry": "A1", "area_percent_of_strongest": 24, "kinetic_energy_and_motion": "Na 80%"}, {"frequency_cm-1": 135, "symmetry": "E2", "area_percent_of_strongest": 9, "kinetic_energy_and_motion": "Ca 53%, P 30%"}, {"frequency_cm-1": 151, "symmetry": "E2", "area_percent_of_strongest": "<1", "kinetic_energy_and_motion": "Ca 39%, Na 37%, P 19%"}, {"frequency_cm-1": 159, "symmetry": "A1", "area_percent_of_strongest": 100, "kinetic_energy_and_motion": "Na 72%, Ca 27%"}, {"frequency_cm-1": 168, "symmetry": "A1", "area_percent_of_strongest": 3, "kinetic_energy_and_motion": "Ca 80%"}, {"frequency_cm-1": 168, "symmetry": "E1", "area_percent_of_strongest": 10, "kinetic_energy_and_motion": "P 72%, Ca 26%"}, {"frequency_cm-1": 171, "symmetry": "E2", "area_percent_of_strongest": 1, "kinetic_energy_and_motion": "P 68%"}, {"frequency_cm-1": 175, "symmetry": "E1", "area_percent_of_strongest": "<1", "kinetic_energy_and_motion": "Ca 39%, Na 39%, P 20%"}, {"frequency_cm-1": 185, "symmetry": "E2", "area_percent_of_strongest": "<1", "kinetic_energy_and_motion": "Ca 46%, P 34%, Na 19%"}, {"frequency_cm-1": 195, "symmetry": "E1", "area_percent_of_strongest": "<1", "kinetic_energy_and_motion": "Ca 41%, P 37%"}, {"frequency_cm-1": 200, "symmetry": "E1", "area_percent_of_strongest": "<1", "kinetic_energy_and_motion": "Ca 84%"}, {"frequency_cm-1": 203, "symmetry": "A1", "area_percent_of_strongest": 1, "kinetic_energy_and_motion": "Ca 46%, P 27%, Na 23%"}, {"frequency_cm-1": 214, "symmetry": "E1", "area_percent_of_strongest": 4, "kinetic_energy_and_motion": "P 61%, Ca 19%"}, {"frequency_cm-1": 215, "symmetry": "E2", "area_percent_of_strongest": "<1", "kinetic_energy_and_motion": "P 66%, Ca 18%, Na 16%"}, {"frequency_cm-1": 233, "symmetry": "E1", "area_percent_of_strongest": 1, "kinetic_energy_and_motion": "P 86%; bends AlP₄ groups"}, {"frequency_cm-1": 237, "symmetry": "A1", "area_percent_of_strongest": 1, "kinetic_energy_and_motion": "P 75%, Al 24%; bends AlP₄ groups"}, {"frequency_cm-1": 247, "symmetry": "E2", "area_percent_of_strongest": "<1", "kinetic_energy_and_motion": "Na 53%, P 40%"}, {"frequency_cm-1": 269, "symmetry": "E1", "area_percent_of_strongest": 1, "kinetic_energy_and_motion": "Na 51%, P 26%, Ca 20%"}, {"frequency_cm-1": 272, "symmetry": "E2", "area_percent_of_strongest": 5, "kinetic_energy_and_motion": "P 70%, Na 17%; bends AlP₄ groups"}, {"frequency_cm-1": 324, "symmetry": "A1", "area_percent_of_strongest": 10, "kinetic_energy_and_motion": "P 86%; stretches Al–P"}, {"frequency_cm-1": 366, "symmetry": "A1", "area_percent_of_strongest": 6, "kinetic_energy_and_motion": "P 59%, Al 40%; stretches Al–P antisymmetrically"}, {"frequency_cm-1": 402, "symmetry": "E2", "area_percent_of_strongest": 5, "kinetic_energy_and_motion": "Al 63%, P 36%; stretches Al–P antisymmetrically"}, {"frequency_cm-1": 421, "symmetry": "E1", "area_percent_of_strongest": "<1", "kinetic_energy_and_motion": "Al 61%, P 34%; stretches Al–P antisymmetrically"}], "optical_modes_by_where_symmetry_allows_them": {"Raman": "11E2", "Raman and infrared": "7A1 + 10E1", "neither Raman nor infrared": "3A2 + 8B1 + 3B2"}, "mean_electronic_permittivity": 6.35}, "structure": {"cell": {"a": 9.158, "c": 7.025}, "sites": [["Na", "6c", 0.1357, 0.8643, 0], ["Ca", "6c", 0.474, 0.526, 0.3301], ["Al", "2b", "1/3", "2/3", 0.7096], ["P", "2b", "1/3", "2/3", 0.0546], ["P", "6c", 0.1919, 0.8081, 0.603]], "relaxed_in": "r²SCAN", "starting_structure": "a measured one from the Crystallography Open Database"}, "ground_state": {"method": "r²SCAN", "program": "dft", "energy_above_hull_meV_per_atom": 0, "magnetic_order": "none"}, "notes_on_the_results": {"notes": ["In the vibration at 159 cm⁻¹, with the largest move of an atom taken as 0.1 Å, the first-order changes of length include −0.03 to +0.09 Å for Na–P (2.81 to 3.16 Å long, and changing most at 3.16) and −0.04 to +0.04 Å for Ca–P (2.95 to 3.44 Å long, and changing most at 3.17).", "For the three strongest lines, the sites with at least 15% of the kinetic energy are: Na (72%) and Ca (27%) in the A1 line at 159 cm⁻¹; Na (80%) in the A1 line at 127 cm⁻¹; P1 (49%) and P2 (37%) in the A1 line at 324 cm⁻¹. An element's sites are numbered in the structure's order.", "With a least direct gap of only 1.55 eV in r²SCAN, the Raman strengths are rough, and in our test a gap of 1.2 eV gave ZnO the wrong strongest line. They grow fast as a gap narrows, so any error in the gap shows in them, and a laser of 2.33 eV that is near the real gap, or above it, gives other strengths, by resonance.", "Polar modes are given at their transverse frequencies, with only the Raman area that is scattered within about 15 cm⁻¹ of those. Their longitudinal and oblique waves scatter at other frequencies, up to 435 cm⁻¹, and are left out of the lines, the total and the shares."]}, "run_times": {"this_property": ["r²SCAN DFPT Γ-point phonons, permittivity and Born charges with their ground state (22 atoms, 36 k-points, further k-points of its own for the field's response): 7 s on one H100 GPU.", "r²SCAN DFPT Raman tensors and χ⁽²⁾ with their ground state (22 atoms, 36 k-points, 150-point k-mesh for the density and further k-points of its own for the field's response): 3.5 min on 16 vCPUs (AMD EPYC).", "Together these used 56 vCPU-minutes and 7 s of an H100."]}}